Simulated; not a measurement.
{"formula": "La3ZnGaSe7", "space_group": "P6_3", "property": "point defect", "of": {"defect": "La vacancy"}, "method": {"name": "r²SCAN+rVV10 supercell at one k-point, searched from several starting structures in PBEsol, corrected for its size, and set against HSE06's band edges", "program": "VASP 6.6.1, with our DFT code for the band edges and the permittivity, and pydefect 0.10.1 for the correction", "known_error": "This sort of defect wasn't checked systematically, but donors' levels deeper than 0.1 eV were 0.4 eV from measured ones on average, and anion vacancies' 0.6 eV, and localised holes were up to 0.8 eV too deep; formation energies were 0.5 eV off for Schottky and Frenkel pairs, nearly all in halides, and a like calculation of neutral oxygen vacancies was 0.8 eV off."}, "notes": ["Charges from +1 to −3 were calculated, in a supercell of 48 atoms whose images lie 10.6 Å apart. There, at one mean-value k-point, away from Γ, VASP relaxed 54 defect structures with PBEsol, and then, with r²SCAN+rVV10, the best at each charge that the defect held. A relaxation stops, often at its first step in the second functional, once it is predicted to gain under 4 meV more in the first or 8 meV in the second, and that gain is counted. One that runs out of steps may have up to 50 meV left. The size correction (after Kumagai and Oba) uses a static permittivity of 15.5 to 16.6 by axis.", "The remaining notes are on the crystal's structure and ground state.", "The gap in r²SCAN+rVV10 is typically 20 to 30% too narrow, by our tests."], "caution": "Some of these results are doubtful; see the notes after them.", "structure": {"cell": {"a": 10.616, "c": 6.366}, "sites": [["La", "6c", 0.1458, 0.3744, 0], ["Zn", "2a", 0, 0, 0.4359], ["Ga", "2b", "1/3", "2/3", 0.5872], ["Se", "2b", "1/3", "2/3", 0.2146], ["Se", "6c", 0.0934, 0.5736, 0.7328], ["Se", "6c", 0.1007, 0.2547, 0.4677]], "relaxed_in": "r²SCAN+rVV10", "starting_structure": "a guess, made by putting other elements into another crystal's structure, and relaxing or resizing it with learned potentials"}, "values": {"host_band_gap_eV": 2.45, "stable_charges": [1, -2, -3], "transition_levels": [{"charges": "+1/-2", "above_valence_band_eV": 0.57, "below_conduction_band_eV": 1.88}, {"charges": "-2/-3", "above_valence_band_eV": 0.9, "below_conduction_band_eV": 1.55, "kind": "hole localised at the defect"}], "formation_energy_with_fermi_level_at_valence_band_top_eV": {"+1": 2.64, "0": 3.64, "-1": 3.89, "-2": 4.35, "-3": 5.25}, "formation_energy_with_fermi_level_in_mid_gap_eV": 1.57, "growth_for_these_energies": {"favours_the_defect": "most", "chemical_potentials_from_elements_at_0_K_eV": {"La": -5.17}, "in_equilibrium_with": ["solid ZnSe from the Materials Project", "solid ZnGa₂Se₄ from the Materials Project", "solid La₁₀Se₁₉ from the Materials Project"]}, "opposite_growth": {"chemical_potentials_from_elements_at_0_K_eV": {"La": -4.34}, "in_equilibrium_with": ["solid La₂Se₃ (structure by analogy)", "solid ZnSe from the Materials Project", "solid GaSe from the Materials Project"], "adds_to_formation_energy_eV": 0.83}, "unpaired_electrons": {"+1": 0, "-2": 1, "-3": 0}, "capture_of_a_carrier": {"charge_before": 1, "captures": "electron", "zero_phonon_line_eV": 1.44, "relaxation_energy_eV": 0.92, "mean_phonon_energy_meV": 14, "huang_rhys_factor": 64.1, "classical_barrier_to_nonradiative_capture_eV": 0.07, "emission_peak_if_radiative_eV": null, "emission_width_at_300_K_eV": null}}, "ground_state": {"method": "r²SCAN+rVV10", "program": "our DFT code", "energy_above_hull_meV_per_atom": 0, "magnetic_order": "none"}, "notes_on_the_results": {"notes": ["Aligned by the mean electrostatic potential, HSE06's valence-band top lies 0.23 eV below r²SCAN+rVV10's, and its conduction-band bottom 0.21 eV above r²SCAN+rVV10's, whose gap is 2.01 eV with the supercell's settings. Unless it is said below, a deep level stays put while those edges move, so its depth changes by that edge's shift.", "The level (+1/−2) takes more than one electron at once (negative U), and there the charge 0 lies 0.44 eV higher and −1 lies 0.12 eV higher. At the level (−2/−3) the hole is localised on a single Se (one with 1 Ga and 2 La neighbours). Its energy is taken from the orbital that it empties, in the distorted cell with that orbital filled, since r²SCAN would spread it out, and moves with the valence-band top from r²SCAN to HSE06.", "At a charge of −3, its 8 nearest Se (at first 2.98 to 3.57 Å away) move by up to 0.1 Å outwards and 0.1 Å inwards, and its nearest Zn (at first 3.49 Å away) moves about 0.15 Å inwards. At a charge of +1, one Se atom nearby moves 2.1 Å towards the site, and then has 2 Se at 2.41 Å. At a charge of −2 the defect has the localised hole. 58% of its orbital is on one Se, with 6% on another Se nearby. The first Se's bond to Ga, of 2.38 Å, lengthens by 0.08 Å, and its 2 bonds to La, of 2.93 to 3.12 Å, lengthen by between 0.10 and 0.16 Å.", "At a charge of −1 it or the atoms near it can rearrange, but the best such structure that was found misses being stable by 0.12 eV where it comes nearest: one Se atom nearby moves 1.5 Å towards the site, and then has 1 Se at 2.42 Å and 1 Ga at 2.53 Å, while one other Se atom moves 0.8 Å away from the site.", "At a charge of +1 the defect can capture an electron from the conduction-band bottom, which frees 1.44 eV. The atoms then move, by 6.8 amu^½ Å in mass-weighted distance, and give 0.92 eV to phonons, so the emission peaks at 0.52 eV. Of that relaxation, 0.10 eV is the correction for the cell's size, mostly for the ions' polarisation beyond it. The motion and its forces are only those within the cell. By the forces that set off that motion, the phonons' mean energy is 14 meV, and so the Huang–Rhys factor is 64. That makes the band 0.27 eV wide at half its height in the cold, and 0.52 eV at 300 K. The two states' parabolas cross 0.07 eV up, which is the classical barrier to capture without light. Any error in HSE06's gap passes into these energies. This capture is at the level (+1/0), 1.01 eV above the valence-band top and 1.44 eV below the conduction-band bottom. That isn't among the levels above, since the state at a charge of 0 misses being stable by 0.44 eV where it comes nearest. In that state, with one unpaired electron and 77% of the atoms' spin on two Se, one Se atom nearby moves 2.1 Å towards the site, and then has 1 Se at 2.36 Å. Stiff modes rule the phonons' mean energy, so the Huang–Rhys factor is a lower bound. By these energies so much of what the capture frees goes to phonons that it would hardly give light, so its peak and width are only for information. In our tests in GaN, this method's emission peaks were 0.15 to 0.9 eV too low.", "At a charge of +1 at least one starting structure didn't settle, or rearranged the whole cell, and is left out. At a charge of −1 or above, the vacancy's holes can bond the anions around it in many ways. So further starting structures brought those anions together, or moved one towards the empty site. The most promising new structures, if any, were also relaxed in r²SCAN+rVV10, and count where it finds them clearly lower. A still lower one isn't ruled out. Much of the conduction-band bottom lies on La, whose 4f levels r²SCAN+rVV10 misplaces, so the defect's levels are less sure than usual.", "With the Fermi level less than 0.70 eV below the conduction-band bottom its energy is below zero, so it would form until it had pushed the Fermi level back.", "The size correction reaches 2.1 eV, so the energy at a charge of −3 is less sure. Only the nearest neighbours are listed, so longer bonds may be left out. HSE06 often makes so wide a gap too narrow, by a few tenths of an eV or, in the widest, by over 2 eV, so levels may lie further from one edge or both than is given, and one just inside the true gap may be missed. The edges' error also passes into the formation energies of charged states, and of those with a shallow or localised carrier."]}, "run_times": {"this_property": ["Our DFT code, r²SCAN single point (24 atoms, 36 k-points): 31 s on 4 vCPUs (AMD EPYC).", "Our DFT code, r²SCAN single point (24 atoms, 96 k-points): 16 s on 16 vCPUs (AMD EPYC).", "Our DFT code, r²SCAN single point with band energies, 2 runs (24 atoms, 36 k-points): 29 s (bands at 37 k-points) and 53 s (bands at 55 k-points) on 16 vCPUs (AMD EPYC).", "Our DFT code, r²SCAN single point with band energies, 2 runs (24 atoms): 40 s (36 k-points, bands at 6 k-points) and 63 s (45 k-points, bands at 4 k-points) on 4 vCPUs.", "Our DFT code, HSE06 single point with band energies (24 atoms, 36 k-points, bands at 3 k-points): 8.3 min on 32 vCPUs (Intel Xeon).", "Our DFT code, r²SCAN DFPT Γ-point phonons, permittivity and Born charges with their ground state (24 atoms, 45 k-points, further k-points of its own for the field's response): 7.8 min on 16 vCPUs (Intel Xeon).", "pydefect, finite-size charge corrections, 69 runs: 2 to 5 s each on 4 vCPUs, summing to 2.9 min.", "Its runs, timed or not, include those on the perfect crystal, and any on an element, but not those behind its hull of competing phases."]}}